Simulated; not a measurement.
{"formula": "TmAu", "space_group": "Pm-3m", "property": "plasma frequency and Fermi velocity", "method": {"name": "r²SCAN", "program": "Our DFT code and BoltzTraP2 26.3.1", "known_error": "In our tests on 28 metals, its plasma frequencies missed the measured ones by 13% in the median and were mostly too high, most of all in the magnets Fe and FeSn, at 1.7 and 2.6 times the measured."}, "notes": ["BoltzTraP2 interpolated the bands from 168 irreducible k-points. The sums over the Fermi surface are at 300 K, without spin–orbit coupling. The plasma frequency is Drude's, unscreened. All electrons are taken to have one mean free path λ, which isn't calculated. Correlations that make electrons heavier are left out.", "The remaining notes are on the crystal's structure and ground state.", "A real form can lie above another if it is made at high pressure or temperature. DFT can also misrank two forms, as r²SCAN puts rutile above anatase, and hcp Co above bcc.", "Tm is calculated as trivalent, with its 4f electrons held in the core, so their moment and levels are left out. Its PAW file is pslibrary's, regenerated with an added f projector that was set by agreement with VASP.", "The ground state's values with spin–orbit coupling are our DFT code's without it, plus the changes that VASP finds in r²SCAN, since our DFT code can't add it with our PAW files that hold 4f electrons in the core."], "values": {"plasma_frequency_eV": 6.0, "rms_fermi_velocity_1e5_m_per_s": 8.08, "resistivity_times_mean_free_path_1e-16_ohm_m2": 11.6}, "structure": {"cell": {"a": 3.521}, "sites": [["Tm", "1a", 0, 0, 0], ["Au", "1b", 0.5, 0.5, 0.5]], "relaxed_in": "r²SCAN", "starting_structure": "a measured one from the Crystallography Open Database"}, "ground_state": {"method": "r²SCAN", "program": "our DFT code", "energy_above_hull_meV_per_atom": 28, "magnetic_order_without_4f_moments": "none"}, "notes_on_the_results": {"notes": ["On their own k-mesh, these sums have 0.46 states per eV and atom at the Fermi level.", "The remaining notes are on the crystal's structure and ground state.", "The crystal lies 28 meV per atom above another structure of this formula, one from the Materials Project in space group Cmcm."]}, "run_times": {"this_property": ["Our DFT code, r²SCAN single point with band energies, 3 runs (2 atoms, 11×11×11 k-mesh): from 7 s (bands at 84 k-points) to 9 s (bands at 320 k-points) on 4 vCPUs (AMD EPYC), summing to 23 s.", "BoltzTraP2, band interpolation and Boltzmann transport, 2 runs (2 atoms): 5 s (2 bands, 84 irreducible k-points) and 6 s (3 bands, 168 irreducible k-points) on 4 vCPUs (AMD EPYC).", "Together these used 2.3 vCPU-minutes."]}}